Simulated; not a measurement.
{"formula": "CaAl2O4", "space_group": "P2_1/m", "property": "Seebeck coefficient against doping and temperature", "of": {"carriers": "holes"}, "method": {"name": "Boltzmann equation at a constant relaxation time, on r²SCAN's bands with spin–orbit coupling", "program": "The DFT code and BoltzTraP2 26.3.1", "known_error": "In our only tests with gaps over 1 eV in r²SCAN, on three oxides and TiCoSb, whose gaps reach 2.2 eV, it fell short of all 14 measured coefficients, typically by a third."}, "notes": ["BoltzTraP2 interpolated the bands from 412 k-points that symmetry leaves distinct, and misses further points near the edges by about 1 meV.", "Each mass is that of one parabolic band with as many holes and the same conductivity or Seebeck coefficient.", "While one sign of carrier conducts, the coefficient depends on how the relaxation time changes with energy, and not on its length. The second set of values has scattering in proportion to the density of states, which in doped crystals missed measurements by more, nearly always falling short, and sometimes had the wrong sign.", "Doping only moves the Fermi level in the static crystal's bands, which is crude at 10²¹ per cm³. Phonon drag and polarons are left out, and whether the crystal can be so doped or so heated isn't calculated.", "The remaining notes are on the crystal's structure and ground state.", "The gap in r²SCAN is typically 20 to 30% too narrow, by our tests."], "caution": "Some of these results are doubtful; see the notes after them.", "values": {"net_doping_per_cm3": [1e+18, 1e+19, 1e+20, 1e+21], "seebeck_coefficient_microvolt_per_K": {"300 K": [595, 397, 200, 48], "600 K": [669, 471, 275, 110], "900 K": [735, 537, 341, 168]}, "seebeck_coefficient_with_scattering_by_density_of_states_microvolt_per_K": {"300 K": [578, 380, 183, 7], "600 K": [632, 434, 235, 40], "900 K": [674, 475, 277, 83]}, "seebeck_coefficient_by_axis_microvolt_per_K": {"best conducting": {"300 K": [593, 395, 198, 36], "600 K": [657, 459, 262, 84], "900 K": [709, 511, 314, 132]}, "second": {"300 K": [600, 402, 206, 69], "600 K": [690, 492, 297, 140], "900 K": [769, 571, 375, 204]}, "third": {"300 K": [696, 510, 371, 372], "600 K": [1003, 805, 600, 332], "900 K": [953, 754, 552, 327]}}, "conductivity_over_relaxation_time_1e18_per_ohm_m_s": {"300 K": [0.022, 0.22, 2.2, 16], "600 K": [0.019, 0.18, 1.8, 14], "900 K": [0.014, 0.14, 1.4, 11]}, "conductivity_over_relaxation_time_by_axis_1e18_per_ohm_m_s": {"best conducting": {"300 K": [0.05, 0.5, 4.8, 33], "600 K": [0.04, 0.4, 3.8, 27], "900 K": [0.028, 0.28, 2.7, 20]}, "second": {"300 K": [0.017, 0.17, 1.7, 15], "600 K": [0.015, 0.15, 1.5, 14], "900 K": [0.013, 0.13, 1.3, 12]}, "third": {"300 K": [4.3e-05, 0.00043, 0.0042, 0.34], "600 K": [0.00045, 0.0045, 0.051, 1.3], "900 K": [0.0013, 0.013, 0.13, 1.8]}}, "fermi_level_below_the_valence_band_top_eV": {"300 K": [-0.13, -0.07, 0.0, 0.15], "600 K": [-0.3, -0.18, -0.05, 0.12], "900 K": [-0.5, -0.32, -0.14, 0.07]}, "conductivity_mass_in_electron_masses": {"300 K": [1.3, 1.3, 1.3, 1.8], "600 K": [1.5, 1.5, 1.6, 2.0], "900 K": [2.0, 2.0, 2.0, 2.5]}, "seebeck_mass_in_electron_masses": {"300 K": [2.2, 2.2, 2.1, 1.6], "600 K": [1.9, 1.9, 1.9, 2.0], "900 K": [2.2, 2.2, 2.2, 2.4]}, "highest_power_factor_over_relaxation_time_1e10_W_per_m_K2_s": {"300 K": 8.8, "600 K": 18, "900 K": 32}, "doping_at_that_power_factor_per_cm3": {"300 K": 1e+20, "600 K": 4e+20, "900 K": 1e+21}, "seebeck_coefficient_at_that_power_factor_microvolt_per_K": {"300 K": 171, "600 K": 160, "900 K": 168}, "gap_of_these_bands_eV": 5.7}, "structure": {"cell": {"a": 5.559, "b": 3.761, "c": 7.052, "beta": 101.4}, "sites": [["Ca", "2e", 0.2313, 0.25, 0.4282], ["Al", "2e", 0.3464, 0.25, 0.8712], ["Al", "2e", 0.8442, 0.25, 0.8877], ["O", "2e", 0.0424, 0.25, 0.6969], ["O", "2e", 0.1433, 0.25, 0.0746], ["O", "2e", 0.5568, 0.25, 0.6934], ["O", "2e", 0.6421, 0.25, 0.0715]], "relaxed_in": "r²SCAN", "starting_structure": "a calculated one from the Materials Project"}, "ground_state": {"method": "r²SCAN", "program": "dft", "energy_above_hull_meV_per_atom": 0, "magnetic_order": "none"}, "notes_on_the_results": {"notes": ["The bands have a gap of 5.70 eV, against a gap of 5.70 eV without spin–orbit coupling.", "Within 0.3 eV of their top, the valence bands have maxima at the zone-boundary point k = (0, 0, 0.5) (one valley) and at a point near k = (0, 0.35, 0.5) (2 valleys, 0.20 eV lower). Here k is in the reciprocal axes of the conventional cell. Valleys with a barrier of under 15 meV between them count as one.", "The values without an axis are for grains of all orientations side by side. In so low a symmetry the axes are the conductivity's principal ones, which are found anew at each doping and temperature. It can conduct under 5% as well along the third as it does at best, so the coefficient there is of little use.", "The highest power factor is sought among the dopings of 10¹⁷ to 10²¹ per cm³ that give the coefficient the carriers' own sign, and leave the Fermi level within 0.5 eV of the gap. At 900 K it is still rising at one of those limits."]}, "run_times": {"this_property": ["r²SCAN+SOC single point with band energies, 3 runs (14 atoms, 60 k-points): from 21 s (bands at 84 k-points) to 50 s (bands at 259 k-points) on 16 vCPUs (AMD EPYC), summing to 1.9 min.", "BoltzTraP2, band interpolation and Boltzmann transport (14 atoms, 10 bands, 412 irreducible k-points): 7 s on 4 vCPUs (Intel Xeon).", "BoltzTraP2, band interpolation and search for valleys (14 atoms, 10 bands, 412 irreducible k-points): 4 s on 4 vCPUs (Intel Xeon).", "Together these used 31 vCPU-minutes."]}}